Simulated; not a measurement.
{"formula": "CdBeSe2", "space_group": "Pna2_1", "property": "second-order optical susceptibility", "method": {"name": "r²SCAN perturbation theory to third order, for the electrons at low frequency with the ions held", "program": "The DFT code, with our own scripts for the figures over directions", "known_error": "In our tests on 17 crystals with gaps over 1.5 eV in r²SCAN, a main entry was typically 15% from the one measured with infrared light and at worst 3 times it, in NaNO₂, and small entries were far rougher."}, "notes": ["The response has local fields but no excitons, and keeps r²SCAN's own gap, which is about 2.4 eV on its k-mesh, though a mesh can miss the band edges.", "d is half of χ⁽²⁾, in Voigt's notation with x, y and z along a, b and c. Symmetry, and Kleinman's at low frequency, gives the entries that aren't listed, and all change sign in the inverted crystal.", "A powder's d is Kurtz and Perry's root mean square over orientations, which ignores phase matching. The largest d is a size, without its sign.", "The remaining notes are on the crystal's structure and ground state.", "The gap in r²SCAN is typically 20 to 30% too narrow, by our tests."], "structure": {"cell": {"a": 6.785, "b": 8.032, "c": 6.525}, "sites": [["Cd", "4a", 0.0887, 0.1227, 0], ["Be", "4a", 0.0719, 0.6258, 0.0014], ["Se", "4a", 0.0534, 0.5982, 0.6575], ["Se", "4a", 0.109, 0.1518, 0.5961]], "relaxed_in": "r²SCAN", "starting_structure": "a calculated one from the Alexandria database"}, "values": {"powder_d_pm_per_V": 9.59, "largest_d_with_pump_and_harmonic_polarised_alike_pm_per_V": 19.7, "light_polarised_for_that_d": "along c", "d_pm_per_V": {"d33": -19.7, "d32": 9.74, "d31": 5.43}, "refractive_indices_for_light_polarised": {"along a": 2.423, "along b": 2.49, "along c": 2.483}, "miller_ratio_pm_per_V": 0.073}, "ground_state": {"method": "r²SCAN", "program": "dft", "energy_above_hull_meV_per_atom": 26, "magnetic_order": "none"}, "notes_on_the_results": {"notes": ["Miller's ratio is the powder's d over the cube of the mean linear susceptibility. The run bounds its own numerical error at 0.01 pm/V in an entry of d."]}, "run_times": {"this_property": ["r²SCAN DFPT Raman tensors and χ⁽²⁾ with their ground state (16 atoms, 48 k-points, 180-point k-mesh for the density and further k-points of its own for the field's response): 3.3 min on 16 vCPUs (AMD EPYC)."]}}